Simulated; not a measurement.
{"material": "amorphous Sc₀.₉Si₀.₁O₁.₅₅ on SiGe₃", "family": "amorphous insulators on silicon, germanium and other cubic channels", "design": {"channel": "SiGe3", "host": "Sc", "guest": "Si", "share": 0.1, "nitrogen": 0}, "what": "one cell of amorphous Sc₀.₉Si₀.₁O₁.₅₅", "formula": "Sc38O65Si4", "method": "Quenched from the melt with the learned potential PET-MAD, which also gave the vibrations, and relaxed with its cell in r²SCAN (our DFT code). The gap with vibrations is from one snapshot, so its difference from the gap at rest is noisy. A gap is at Γ. It passes over one filled level for every 20 anions, and up to as many empty ones that are spread over fewer than ten atoms. Our DFT code is version 0.2.0, and VASP is version 6.6.1, in our patched build r10. PET-MAD gives forces in two ways, as the gradient of its energy and by a quicker direct prediction, which needn't agree with it. This cell was quenched with the gradient, and the glasses in the method's own check against measurements with the direct forces. The optical permittivity is from r²SCAN in VASP.", "check_against_measurements": {"summary": "This method failed its check, against internal photoemission from one group on 12 channels and photoemission from seven groups on silicon. Between channels, a change in the insulator's conduction edge over the channel's valence edge was 0.68 eV off (root mean square), where 0.5 was allowed and predicting no change gives 0.70. A change of insulator was 0.69 eV off for electrons, against 0.64, and 0.87 for holes, against 0.92. Without silica, both were about twice as far off as predicting no change. Against internal photoemission, the conduction edges of insulators other than silica lay 0.5 eV too low on silicon, on average, and 0.5 eV too high on germanium. Barriers for holes were 0.7 eV too high on average, and Al₂O₃'s and HfO₂'s on silicon 0.9 to 2.3 eV too high. Nine of the alloy channels weren't compared, SiGe among them. The channel's gap, which the barrier for electrons subtracts, is unchecked, as are the density, the permittivity and the bonds.", "properties": {}}, "caveats": ["By our own rule, a cell is partly crystallised if its cations' strongest Bragg peak is over half a perfect crystal's. Glassy ones have 0.15 to 0.4 of it, and some lie between.", "The hybrid's gaps of these glasses can miss those of real films by about 2 eV either way. Silica's is 9.9 eV against a measured 8.9 (Afanas'ev and Stesmans, 2000)."], "quench_ps": 13.8, "partly_crystallised": false, "density_g_cm3": 3.488, "optical_permittivity_zz": 3.907, "gap_ev": {"r2scan": 4.387, "hse06": 5.484, "dielectric_dependent_pbe0": 6.292, "dielectric_dependent_pbe0_with_vibrations": 5.95}, "cations": {"Sc": {"anions_around": 5.789, "median_bond_angstrom": 2.106}, "Si": {"anions_around": 4.0, "median_bond_angstrom": 1.634}}, "largest_force_left_ev_angstrom": 0.031, "structure_from_learned_potential": {"lattice_angstrom": [[11.069, 0.0, 0.0], [0.0, 11.069, 0.0], [0.0, 0.0, 11.069]], "sites_fractional": [["Sc", 0.0689, 0.2759, 0.8035], ["Sc", 0.0021, 0.7943, 0.9188], ["Sc", 0.3691, 0.0503, 0.2365], ["Si", 0.2277, 0.6495, 0.4785], ["O", 0.3819, 0.7364, 0.7486], ["Sc", 0.0448, 0.5467, 0.7834], ["Si", 0.731, 0.3418, 0.1938], ["Sc", 0.8475, 0.524, 0.4054], ["O", 0.4138, 0.8832, 0.2792], ["O", 0.2285, 0.2525, 0.5276], ["O", 0.2796, 0.8944, 0.8755], ["Sc", 0.4282, 0.9168, 0.4765], ["O", 0.226, 0.7723, 0.1093], ["Sc", 0.2928, 0.7279, 0.9471], ["O", 0.0605, 0.9726, 0.951], ["O", 0.2278, 0.4321, 0.2379], ["O", 0.9188, 0.1647, 0.8769], ["O", 0.7993, 0.4667, 0.2343], ["O", 0.2993, 0.5282, 0.5156], ["Sc", 0.9628, 0.0218, 0.3671], ["O", 0.0163, 0.9632, 0.5476], ["Sc", 0.3273, 0.7352, 0.2551], ["O", 0.7766, 0.8343, 0.5831], ["O", 0.3884, 0.571, 0.9362], ["O", 0.9406, 0.6206, 0.9307], ["Sc", 0.9497, 0.7791, 0.587], ["Sc", 0.7288, 0.7888, 0.4043], ["Sc", 0.971, 0.0306, 0.744], ["O", 0.3017, 0.9407, 0.6244], ["Sc", 0.9945, 0.3143, 0.5204], ["Sc", 0.7023, 0.8672, 0.7576], ["O", 0.9451, 0.2167, 0.6635], ["O", 0.1336, 0.2179, 0.9731], ["O", 0.0248, 0.8514, 0.7446], ["O", 0.5627, 0.7891, 0.4601], ["O", 0.2616, 0.3934, 0.8183], ["Sc", 0.2216, 0.0653, 0.9098], ["O", 0.7748, 0.9803, 0.3821], ["O", 0.8088, 0.391, 0.5117], ["Sc", 0.0248, 0.7302, 0.2645], ["Sc", 0.7899, 0.2308, 0.7592], ["O", 0.724, 0.5519, 0.014], ["O", 0.909, 0.6248, 0.691], ["O", 0.353, 0.3577, 0.0464], ["Sc", 0.5016, 0.6196, 0.451], ["Sc", 0.0969, 0.9508, 0.1304], ["O", 0.0878, 0.4105, 0.6608], ["Sc", 0.659, 0.0713, 0.2628], ["O", 0.8193, 0.8213, 0.8927], ["O", 0.1533, 0.6826, 0.8504], ["Sc", 0.1716, 0.0753, 0.545], ["O", 0.5754, 0.9127, 0.8908], ["O", 0.1454, 0.1078, 0.743], ["O", 0.4939, 0.3956, 0.8507], ["O", 0.3074, 0.0536, 0.4185], ["Sc", 0.2154, 0.2633, 0.1304], ["Sc", 0.6195, 0.3764, 0.5373], ["O", 0.3422, 0.7407, 0.4558], ["O", 0.2437, 0.067, 0.1094], ["O", 0.7321, 0.2322, 0.2848], ["O", 0.0347, 0.1672, 0.4295], ["Si", 0.0835, 0.449, 0.2487], ["Si", 0.3631, 0.4263, 0.9186], ["Sc", 0.4947, 0.601, 0.7617], ["O", 0.9969, 0.4092, 0.8996], ["Sc", 0.4204, 0.4067, 0.2351], ["Sc", 0.6488, 0.5924, 0.1955], ["O", 0.6776, 0.5969, 0.3856], ["O", 0.3504, 0.2373, 0.2653], ["O", 0.7851, 0.0342, 0.7169], ["O", 0.4383, 0.2993, 0.6133], ["O", 0.9813, 0.0783, 0.1838], ["Sc", 0.6866, 0.0412, 0.5531], ["O", 0.0239, 0.5641, 0.1756], ["Sc", 0.2062, 0.8112, 0.7094], ["Sc", 0.4324, 0.9296, 0.7734], ["O", 0.5546, 0.9592, 0.6416], ["Sc", 0.5874, 0.0636, 0.9853], ["O", 0.733, 0.0193, 0.0921], ["Sc", 0.9159, 0.4853, 0.0459], ["O", 0.8012, 0.3132, 0.0648], ["O", 0.1733, 0.6515, 0.3427], ["O", 0.547, 0.5307, 0.6031], ["O", 0.5181, 0.0909, 0.1461], ["Sc", 0.5071, 0.2243, 0.7589], ["O", 0.6441, 0.2075, 0.8873], ["O", 0.0366, 0.3369, 0.159], ["Sc", 0.9551, 0.1921, 0.0498], ["O", 0.5962, 0.3918, 0.1501], ["O", 0.4614, 0.5985, 0.252], ["O", 0.0207, 0.4449, 0.3819], ["O", 0.9073, 0.7065, 0.4066], ["Sc", 0.6551, 0.3859, 0.9524], ["O", 0.1343, 0.6973, 0.5801], ["O", 0.6539, 0.2153, 0.63], ["Sc", 0.3964, 0.2183, 0.4449], ["O", 0.5048, 0.3772, 0.3946], ["O", 0.9571, 0.8138, 0.1088], ["Sc", 0.2718, 0.3893, 0.6266], ["O", 0.7478, 0.4178, 0.8046], ["O", 0.64, 0.6908, 0.7811], ["O", 0.4116, 0.1022, 0.8508], ["Sc", 0.783, 0.8519, 0.0702], ["O", 0.0821, 0.8947, 0.3058], ["O", 0.5446, 0.0794, 0.4186], ["Sc", 0.7864, 0.6022, 0.829], ["O", 0.706, 0.7609, 0.2056]]}, "structure_after_r2scan": {"lattice_angstrom": [[11.154, -0.025, 0.115], [-0.025, 11.237, -0.095], [0.115, -0.095, 10.868]], "sites_fractional": [["Sc", 0.0592, 0.2714, 0.801], ["Sc", 0.0005, 0.7929, 0.9146], ["Sc", 0.3654, 0.0499, 0.2321], ["Si", 0.2321, 0.6465, 0.475], ["O", 0.3847, 0.7386, 0.7527], ["Sc", 0.051, 0.5436, 0.784], ["Si", 0.7309, 0.3421, 0.1961], ["Sc", 0.8475, 0.5266, 0.4101], ["O", 0.4128, 0.8848, 0.2754], ["O", 0.2365, 0.2476, 0.5308], ["O", 0.2766, 0.8959, 0.876], ["Sc", 0.4284, 0.9167, 0.4734], ["O", 0.2241, 0.7744, 0.1141], ["Sc", 0.291, 0.732, 0.9467], ["O", 0.0581, 0.9715, 0.9484], ["O", 0.2258, 0.4286, 0.2405], ["O", 0.9157, 0.1645, 0.8784], ["O", 0.7995, 0.4659, 0.2363], ["O", 0.3008, 0.5262, 0.5088], ["Sc", 0.9593, 0.0234, 0.3719], ["O", 0.0107, 0.9678, 0.549], ["Sc", 0.3341, 0.734, 0.2525], ["O", 0.7817, 0.8205, 0.5871], ["O", 0.3922, 0.5801, 0.9472], ["O", 0.9366, 0.6201, 0.9259], ["Sc", 0.9537, 0.7718, 0.5843], ["Sc", 0.7324, 0.7882, 0.4054], ["Sc", 0.9667, 0.0249, 0.7398], ["O", 0.3024, 0.9386, 0.6226], ["Sc", 0.9876, 0.3155, 0.5192], ["Sc", 0.7009, 0.8628, 0.7576], ["O", 0.9377, 0.2168, 0.6614], ["O", 0.1321, 0.2189, 0.9699], ["O", 0.0288, 0.8499, 0.7397], ["O", 0.5641, 0.7917, 0.4534], ["O", 0.2664, 0.4181, 0.8167], ["Sc", 0.2163, 0.066, 0.9045], ["O", 0.7713, 0.9815, 0.387], ["O", 0.8043, 0.3924, 0.5119], ["Sc", 0.0339, 0.7298, 0.2592], ["Sc", 0.7852, 0.2247, 0.7615], ["O", 0.7252, 0.548, 0.0134], ["O", 0.9163, 0.6162, 0.6835], ["O", 0.352, 0.3623, 0.0452], ["Sc", 0.5043, 0.6237, 0.4523], ["Sc", 0.0942, 0.9526, 0.1298], ["O", 0.0885, 0.4028, 0.6597], ["Sc", 0.6583, 0.0732, 0.2664], ["O", 0.822, 0.8307, 0.8917], ["O", 0.1525, 0.6848, 0.8508], ["Sc", 0.1706, 0.0778, 0.542], ["O", 0.5711, 0.9158, 0.8901], ["O", 0.1373, 0.1068, 0.7383], ["O", 0.4961, 0.4037, 0.8534], ["O", 0.3093, 0.053, 0.4163], ["Sc", 0.2161, 0.2645, 0.1296], ["Sc", 0.6159, 0.3777, 0.5414], ["O", 0.3455, 0.7387, 0.4557], ["O", 0.2397, 0.069, 0.1066], ["O", 0.7308, 0.2333, 0.2862], ["O", 0.0379, 0.1688, 0.4298], ["Si", 0.0826, 0.4475, 0.2487], ["Si", 0.3656, 0.4383, 0.9218], ["Sc", 0.4966, 0.6055, 0.7679], ["O", 0.999, 0.4103, 0.9007], ["Sc", 0.4203, 0.4052, 0.2383], ["Sc", 0.6517, 0.591, 0.1963], ["O", 0.6799, 0.599, 0.3886], ["O", 0.3511, 0.2366, 0.2632], ["O", 0.7803, 0.0327, 0.7162], ["O", 0.4399, 0.3044, 0.6159], ["O", 0.9761, 0.0761, 0.1849], ["Sc", 0.6793, 0.0459, 0.5555], ["O", 0.0263, 0.5599, 0.1737], ["Sc", 0.2095, 0.8102, 0.7075], ["Sc", 0.4306, 0.9325, 0.7736], ["O", 0.5547, 0.9518, 0.6383], ["Sc", 0.5962, 0.062, 0.9883], ["O", 0.7336, 0.0169, 0.0962], ["Sc", 0.9131, 0.4865, 0.0453], ["O", 0.8019, 0.3133, 0.0638], ["O", 0.1793, 0.6528, 0.3379], ["O", 0.5444, 0.5335, 0.6054], ["O", 0.5197, 0.0904, 0.1486], ["Sc", 0.5021, 0.2292, 0.7639], ["O", 0.6373, 0.2096, 0.8916], ["O", 0.0368, 0.3332, 0.1625], ["Sc", 0.9547, 0.1928, 0.0542], ["O", 0.5978, 0.3902, 0.1523], ["O", 0.4653, 0.5962, 0.2543], ["O", 0.0185, 0.4479, 0.3847], ["O", 0.912, 0.7056, 0.4017], ["Sc", 0.654, 0.3859, 0.955], ["O", 0.1383, 0.693, 0.5798], ["O", 0.6492, 0.2151, 0.6326], ["Sc", 0.4001, 0.2159, 0.4452], ["O", 0.5067, 0.3733, 0.3947], ["O", 0.9606, 0.8118, 0.1069], ["Sc", 0.2731, 0.3913, 0.6244], ["O", 0.7493, 0.4113, 0.802], ["O", 0.6456, 0.6878, 0.7871], ["O", 0.4019, 0.1046, 0.8418], ["Sc", 0.7884, 0.8524, 0.0736], ["O", 0.0766, 0.8968, 0.3073], ["O", 0.5427, 0.0806, 0.422], ["Sc", 0.7883, 0.5908, 0.8198], ["O", 0.7103, 0.7571, 0.2052]]}, "run_times": ["r²SCAN and HSE06 on the channel's crystal in our DFT code (8 atoms): 227 s on 16 vCPUs (AMD EPYC).", "melt and quench of the insulator on the channel with PET-MAD, 10 runs (234 atoms): 525 to 1,523 s each on 16 vCPUs (AMD EPYC, Intel Xeon).", "r²SCAN relaxation of the stack in our DFT code, 10 runs (234 atoms): 217 to 832 s each on 16 vCPUs (AMD EPYC, Intel Xeon).", "melt, quench and vibrations of the glass with PET-MAD, on its energy's gradient, 6 runs (107 atoms): 3,267 to 3,553 s each on 4 vCPUs (AMD EPYC).", "r²SCAN relaxation of the glass in our DFT code, 6 runs (107 atoms): 120 to 359 s each on 16 vCPUs (AMD EPYC, Intel Xeon).", "levels of the glass in our DFT code, once with HSE06 and twice with dielectric-dependent PBE0, 6 runs (107 atoms): 250 to 1,252 s each on 16 vCPUs (AMD EPYC, Intel Xeon)."]}